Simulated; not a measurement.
{"formula": "CrAs", "space_group": "P6_3/mmc", "property": "a first look at the mean thermal expansion and, from orthorhombic up, each axis's", "method": {"name": "quasi-harmonic phonons in a learned potential, starting from the crystal as relaxed in r²SCAN", "program": "the learned potential PET-OMat", "settings": {"potential": "PET-OMat"}, "in_general": "The potential, not DFT, relaxes the crystal, whose phonons are calculated with it pulled and pushed. Grüneisen's relation gives the expansion, at the volume of 0 K. A potential's phonons can change erratically with strain. Which axis expands most is often wrong. The potential gives the forces and stresses. Our own scripts relax the crystal and take its compliance and force constants by finite differences, phonopy interpolates those, and the scripts sum over the modes."}, "caution": "Some of these results are doubtful; see the notes after them.", "structure": {"cell": {"a": 3.759, "c": 5.46}, "sites": [["Cr", "2a", 0, 0, 0], ["As", "2c", "1/3", "2/3", 0.25]], "relaxed_in": "r²SCAN", "starting_structure": "a measured one from the Crystallography Open Database"}, "values": {"mean_linear_thermal_expansion_at_300_K_by_a_learned_potential_in_10⁻⁶/K": null, "mean_linear_thermal_expansion_from_300_to_1000_K_by_a_learned_potential_in_10⁻⁶/K": null, "mean_Grüneisen_parameter_at_300_K_by_a_learned_potential": null, "thermal_pressure_coefficient_at_300_K_by_a_learned_potential_in_MPa/K": null, "Reuss_bulk_modulus_at_300_K_by_a_learned_potential_in_GPa": null, "heat_capacity_at_constant_pressure_at_300_K_by_a_learned_potential_in_J/(K·mol_of_atoms)": null, "thermal_expansion_along_a_at_300_K_by_a_learned_potential_in_10⁻⁶/K": null, "thermal_expansion_along_b_at_300_K_by_a_learned_potential_in_10⁻⁶/K": null, "thermal_expansion_along_c_at_300_K_by_a_learned_potential_in_10⁻⁶/K": null}, "notes_on_the_results": {"notes": ["Thermal expansion, quasi-harmonic to first order, in the learned potential PET-OMat, which learned PBE: not settled, since on a structure that the potential relaxed and DFT didn't, the crystal's phonons, averaged over its pulls and pushes, have an imaginary mode of 78i cm⁻¹ at q = (0.48, 0.02, 0.04), which has 52% of its kinetic energy on Cr. It may be unstable, or turn so under a slight strain, but a potential can also invent such a mode. Here q is in the reciprocal axes of the conventional cell."]}, "run_times": {"this_calculation": ["The learned potential PET-OMat, relaxation (8 atoms): 10 s on 4 vCPUs (Intel Xeon).", "The learned potential PET-OMat, relaxation, and quasi-harmonic phonons in supercells (4-atom unit cell): 47 s on 4 vCPUs (Intel Xeon).", "Together these used 3.8 vCPU-minutes."]}}